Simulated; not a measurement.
{"formula": "TaSe2", "space_group": "P-6m2", "property": "magnetic ordering temperature, exchange couplings and magnons", "method": {"name": "r²SCAN linear response, with a classical Monte Carlo", "program": "The DFT code and UppASD 6.0.2"}, "notes": ["The spins are turned slightly, with all the electrons free to relax, and the energy is mapped on E = −Σ J e·e over pairs of unit vectors, so a positive J favours parallel spins.", "The model leaves out anisotropy, which can hold a collinear order against a small gain.", "The Curie–Weiss temperature is much rougher than an ordering temperature, and can have the wrong sign where couplings compete.", "A coupling's neighbours are the number of such pairs that an atom of its first site has, on average.", "An element's sites are numbered as they come in the structure.", "The values leave out spin–orbit coupling.", "The remaining notes are on the crystal's structure and ground state.", "The magnetic orders were compared without spin–orbit coupling, which is strong on Ta, and can change which is lowest."], "caution": "Some of these results are doubtful; see the notes after them.", "values": {"curie_temperature_K": null, "mean_field_temperature_K": null, "curie_weiss_temperature_K": 284, "model_keeps_the_order": false, "magnon_bandwidth_meV": null, "mean_spins_with_what_they_induce_μB": {"Ta1": 0.78, "Ta2": 0.8, "Ta3": 0.78}, "chief_couplings": [{"pair": "Ta1–Ta1", "distance_Å": 3.46, "neighbours": 6, "J_meV": 28.8}, {"pair": "Ta1–Ta1", "distance_Å": 5.98, "neighbours": 6, "J_meV": -18.2}, {"pair": "Ta2–Ta2", "distance_Å": 3.46, "neighbours": 6, "J_meV": 31.2}, {"pair": "Ta2–Ta2", "distance_Å": 5.98, "neighbours": 6, "J_meV": -19.7}, {"pair": "Ta2–Ta2", "distance_Å": 10.37, "neighbours": 6, "J_meV": 6.2}, {"pair": "Ta3–Ta3", "distance_Å": 3.46, "neighbours": 6, "J_meV": 29.1}, {"pair": "Ta3–Ta3", "distance_Å": 5.98, "neighbours": 6, "J_meV": -19.2}, {"pair": "Ta2–Ta3", "distance_Å": 8.37, "neighbours": 12, "J_meV": 0.14}, {"pair": "Ta1–Ta3", "distance_Å": 8.79, "neighbours": 6, "J_meV": -0.4}, {"pair": "Ta1–Ta3", "distance_Å": 8.79, "neighbours": 6, "J_meV": 0.12}]}, "structure": {"cell": {"a": 3.455, "c": 25.866}, "sites": [["Ta", "1a", 0, 0, 0], ["Ta", "1d", "1/3", "2/3", 0.5], ["Ta", "2g", 0, 0, 0.2491], ["Se", "2g", 0, 0, 0.4356], ["Se", "2h", "1/3", "2/3", 0.0644], ["Se", "2i", "2/3", "1/3", 0.1849], ["Se", "2i", "2/3", "1/3", 0.3136]], "relaxed_in": "r²SCAN+rVV10", "starting_structure": "a calculated one from the Materials Project"}, "ground_state": {"method": "r²SCAN+rVV10", "program": "dft", "energy_above_hull_meV_per_atom": 0, "magnetic_order": "ferromagnetic", "kind_of_order_is_decided_in_this_method": false}, "notes_on_the_results": {"notes": ["In this calculation it is a metal.", "All of one atom's couplings add up to: Ta1 +72.1, Ta2 +78.1, Ta3 +71.8 meV. The model fades them out between 12 and 24 Å, and each sum is of the faded ones, though the chief couplings are given whole.", "Cooled in UppASD, the model ends in a spiral or canted state, 28 meV per spin below this order. That gain is 43.1% of the cooled state's energy. In that state the Ta3–Ta3 pairs at 3.46 Å that are parallel in this order have a mean cosine of +0.19, and the Ta3–Ta3 pairs at 5.98 Å that are parallel in this order have a mean cosine of −0.45.", "In a classical Monte Carlo (UppASD) the cooled state orders at 219 K, against 516 K in mean field. Since that state isn't the collinear order that was calculated, neither of its temperatures is given as a value. Couplings from small turns may not hold so far from the calculated order, so they suggest only that turning some spins would lower it. In one direction its order has next to no stiffness, since its layers or chains are hardly coupled or since couplings cancel, and a lone layer or chain of such spins never quite orders. So the Monte Carlo's figure is only an estimate: the temperature at which the order spreads across the finite sample that was simulated, or across one of its layers. Whether and where the real crystal orders would depend on its anisotropy and on quantum fluctuations, which are left out.", "The response is on a k-mesh of 392 points, with a smearing of 0.1 eV.", "A metal's distant couplings converge slowly. In our test on 142 metals of up to 16 atoms, by the force theorem, a k-mesh 1.5 times as fine, with the couplings faded out by 36 Å, changed the mean-field temperature by a median 1%. It changed those stiffnesses and magnon speeds that we would give as values by a median 3%, and one in ten by over 14%, and it reversed the order's stability against small turns in 9 of the metals.", "The remaining notes are on the crystal's structure and ground state.", "The magnetic order is undecided, since the lowest states are too close to rank with confidence. DFT often gives a metal weak moments that the real one lacks, so this one's may not be real.", "Spin–orbit coupling takes the ground state's density of states at the Fermi level from 0.45 to 0.61 per eV per atom. So large a change may come from a sharp peak, and is then unreliable.", "Spin–orbit coupling takes the ground state's largest spin moment from 0.41 to 0.27 μB."]}, "run_times": {"this_property": ["r²SCAN single point (12 atoms, 128 k-points, spin-polarised, light settings): 22 s on 4 vCPUs (AMD EPYC).", "r²SCAN single point with exchange couplings (12 atoms, 392 k-points, spin-polarised): 23 min on 60 vCPUs (Intel Xeon).", "UppASD, classical Heisenberg Monte Carlo temperature scan with the model's ground state (4 spins and 1,734 couplings per cell, supercells of some thousands of spins): 17 min on 2 vCPUs (AMD EPYC).", "Together these used 23 vCPU-hours."]}}